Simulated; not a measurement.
{"formula": "K2Te", "space_group": "Fm-3m", "property": "relaxed structure and ground state", "method": {"name": "MS2", "program": "VASP 6.6.1", "in_general": "The crystal is relaxed with density functional theory in VASP, a plane-wave PAW code, using MS2, a meta-GGA functional, with spin. DFT starts from a learned potential's guess (PET-MAD or PET-OMat) where that lies near the starting structure, and from the starting structure too where the guess goes far. A few collinear magnetic orders are tried wherever a moment survives, and the relaxation keeps the starting symmetry unless such an order lowers it. All this is at 0 K, for perfectly ordered crystals, without zero-point energy, spin–orbit coupling, a Hubbard U or long-range dispersion forces. VASP gives the energies, forces and stresses, and our own optimiser moves the atoms and the cell, with the stress corrected for the finite cutoff. In our tests, runs on one structure settled in states up to 0.17 eV per atom apart, and volumes were up to 8% too small.", "caveats": ["Spin–orbit coupling, which is left out, may narrow this gap. In our tests on 257 tellurides, pooled over methods from PBE and r²SCAN to hybrids and G₀W₀, it took 0.2 eV off the gap in the median, and up to 0.6."]}, "structure": {"cell": {"a": 8.159}, "sites": [["K", "8c", 0.25, 0.25, 0.25], ["Te", "4a", 0, 0, 0]], "relaxed_in": "MS2", "starting_structure": "a measured one from the Crystallography Open Database", "before_relaxation": {"space_group": "Fm-3m", "cell": {"a": 8.152}, "sites": [["K", "8c", 0.25, 0.25, 0.25], ["Te", "4a", 0, 0, 0]]}}, "values": {"volume_Å3_per_atom": 45.27, "density_g_per_cm3": 2.52, "formation_energy_eV_per_atom": -1.085, "band_gap_eV": 2.63, "least_direct_gap_eV": 2.68, "magnetic_order": "none"}, "measured": ["Measured at an unlisted temperature: a = 8.152 Å (Zintl et al., Zeitschrift für Elektrochemie und angewandte physikalische Chemie 40, 588, 1934; COD 1011377). Cells that old were often given in kX units, and so may be 0.2% too short. The relaxed volume is 0.3% larger."], "notes_on_the_results": {"notes": ["Relaxed K₂Te: space group Fm-3m, 3 atoms in the primitive cell, 45.27 Å³ per atom, 2.52 g/cm³", "Neighbours: K has 4 Te at 3.53 Å [KTe₄ tetrahedron]. Te has 8 K at 3.53 Å [TeK₈ cube].", "Formation energy: −1.085 eV per atom, from bcc K (space group Im-3m) and trigonal Te (space group P3_121).", "Magnetism: no moments survive from a start with parallel spins.", "Band gap (MS2): 2.63 eV, indirect, from L to Γ. The least direct gap is 2.68 eV, at Γ. Spin–orbit coupling, which is left out, may narrow this gap. In our tests on 257 tellurides, pooled over methods from PBE and r²SCAN to hybrids and G₀W₀, it took 0.2 eV off the gap in the median, and up to 0.6."]}, "run_times": {"this_calculation": ["VASP, MS2 single point (3 atoms, 4×4×4 k-mesh, spin-polarised, light settings): 41 s on 4 vCPUs (AMD EPYC).", "The learned potential PET-OMat, finite-difference Hessian to precondition DFT's relaxation, 2 runs (3 atoms): 9 to 14 s each on 4 vCPUs (AMD EPYC).", "VASP, MS2 relaxation, 2 runs (3 atoms, 3 steps): 89 s (4×4×4 k-mesh) and 1.7 min (5×5×5 k-mesh) on 4 vCPUs (AMD EPYC).", "VASP, MS2 single point with band energies (3 atoms, 4×4×4 k-mesh, bands at 49 k-points): 99 s on 4 vCPUs (AMD EPYC).", "Together these used 24 vCPU-minutes."]}}